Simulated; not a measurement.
{"formula": "Fe3Sn2", "space_group": "R-3m", "property": "dilute substitutional solute", "of": {"solute": "Bi"}, "method": {"name": "r²SCAN supercell, relaxed in a fixed cell and corrected for its strain", "program": "dft", "known_error": "In pure non-magnetic metals, plain r²SCAN missed 22 measured heats of solution by 0.13 eV on average and up to 0.5, 32 changes of volume by 0.6 Å³ and up to 3.8, with transition metals' the worst, and 18 bindings with a vacancy by 0.07 eV and up to 0.2, and all three heats at saturation were 0.3 to 0.7 eV too high; no compound was checked; no magnet was checked in this functional."}, "notes": ["One atom of Bi took the place of one of Sn or Fe in a ferromagnetic supercell of 60 atoms that repeats every 10.5 Å, and the atoms were relaxed in the fixed cell. Each of three unlike sites was calculated.", "An element's sites are numbered in the order in which the structure lists them.", "The values leave out spin–orbit coupling.", "The remaining notes are on the crystal's structure and ground state.", "r²SCAN puts the magnetic metals Cr, Fe and Co too low in energy beside many of their compounds, so one that has been made can seem unstable, most of all where that element is among its competing phases. r²SCAN puts grey tin, the reference for Sn, about 0.1 eV per atom too far below white tin, the metal (against the real difference in Mehl et al., arXiv:2010.07168). So a metal's formation energy can be about 0.1 eV too high for each Sn atom, as our fit to measured intermetallics also finds, with a wide scatter. That changes its energy above the hull only where elemental Sn is a competing phase.", "r²SCAN can give a metal moments that are too large, or that the real one lacks, and can choose the wrong order."], "caution": "The crystal's structure or ground state is in some doubt; see the notes after the results.", "structure": {"cell": {"a": 5.333, "c": 20.008}, "sites": [["Fe", "18h", 0.1596, 0.8404, 0.4468], ["Sn", "6c", 0, 0, 0.1047], ["Sn", "6c", 0, 0, 0.3303]], "relaxed_in": "r²SCAN", "starting_structure": "a calculated one from the Materials Project"}, "values": {"replaces": "Sn", "site": ["Sn", "6c", 0, 0, 0.1047], "heat_of_solution_from_its_element_eV": 0.65, "chemical_potential_of_the_replaced_atom_for_that_heat_from_its_element_eV": 0.0, "heat_of_solution_at_saturation_eV": 0.65, "change_of_volume_Å3_per_solute_atom": 3.5}, "ground_state": {"method": "r²SCAN", "program": "dft", "energy_above_hull_meV_per_atom": 70, "magnetic_order": "ferromagnetic"}, "notes_on_the_results": {"notes": ["Its heat of solution on Sn1 is 0.65 eV, counted from rhombohedral Bi (space group R-3m). By these energies the host lies above a mixture of other phases, and so can't grow in equilibrium. The conditions that those would set stand in for its growth, with a chemical potential, counted from the element at 0 K, of 0.00 eV for Sn. The heat would be 0.66 eV on Sn2 and 3.18 eV on Fe. None of the compounds of Bi that were calculated would form first in that growth, so the heat at saturation is the same. The higher the heat at saturation, the less dissolves. The host lies 70 meV per atom above its competing phases of other formulas, and is taken as level with them for the chemical potentials, which is a convention: setting them by the host and some of those phases could move a heat by many times that much.", "With the Bi on Sn1, relaxing moves the nearest atoms: 9 Fe by 0.03 Å outwards on average. The Bi ends 0.15 Å off the site, and as nearest neighbours has 9 Fe at 2.73 to 2.92 Å. By the cell's stress and the host's bulk modulus, each atom of Bi would swell the crystal by 3.5 Å³, or 22% of a mean atom's volume. The Bi has next to no moment. It changes the crystal's net moment by +0.19 μB.", "On Sn2 the Bi would change the volume by +4.4 Å³, and has 6 Fe at 2.80 to 2.82 Å and 3 Sn at 3.15 Å. On Fe it would change the volume by +23.2 Å³, and has 6 Fe at 2.74 to 2.78 Å and 5 Sn at 2.90 to 3.13 Å.", "No site between the atoms was calculated. Each cell was relaxed again after the Bi had been pushed 0.3 Å off its place, so that no symmetry could hold it. That gained no more than 0.02 eV. A lower form may still have been missed. Zero-point motion and the entropy of vibrations are left out.", "The remaining notes are on the crystal's structure and ground state.", "Learned potentials relaxed some other structures of this formula and put them higher, and DFT didn't calculate them, so one may still be lower."]}, "run_times": {"this_property": ["Choice of a supercell: 2 s on 16 vCPUs (AMD EPYC).", "r²SCAN single point (10 atoms, 1,080 k-points, spin-polarised): 2.3 min on 16 vCPUs (AMD EPYC).", "r²SCAN single point, 5 runs (spin-polarised): from 97 s (10 atoms, 1,080 k-points) to 18 min (60 atoms, 180 k-points) on 16 vCPUs (AMD EPYC), summing to 56 min.", "r²SCAN relaxation in a fixed cell, 9 runs (60 atoms, 3×3×3 k-mesh, spin-polarised): from 3.8 min (4 steps) to 5.9 min (6 steps) on 16 vCPUs (AMD EPYC), summing to 43 min.", "Together these used 27 vCPU-hours.", "Its runs, timed or not, include those on the perfect crystal, but not any shared ones behind its elements' energies and its competing phases."]}}